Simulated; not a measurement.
{"formula": "Ti3W(PO4)6", "space_group": "R3", "property": "point defect", "of": {"defect": "Al on Ti's site", "site": ["Ti", "3a", 0, 0, 0]}, "method": {"name": "HSE06 supercell at one k-point, with the atoms held where r²SCAN left them after a search in PBEsol, and corrected for its size", "program": "VASP 6.6.1, with our DFT code for the band gap and the permittivities, and pydefect 0.10.1 for the correction", "known_error": "Only two deep acceptors' levels were checked, which were 0.06 and 0.13 eV deeper than measured; it binds localised holes less deeply than our study in r²SCAN, by up to 2 eV in the widest gaps."}, "notes": ["Only the nearest neighbours are listed, so longer bonds may be left out.", "In such a compound of Ti and W, HSE06's gap may be too wide as well as too narrow, and the levels' depths err with it.", "The remaining notes are on the crystal's structure and ground state.", "The gap in r²SCAN is typically 20 to 30% too narrow, by our tests."], "values": {"host_band_gap_eV": 3.93, "stable_charges": [0, -1], "further_charges_may_be_stable": true, "transition_levels": [{"charges": "0/-1", "above_valence_band_eV": 0.73, "below_conduction_band_eV": 3.21}]}, "structure": {"cell": {"a": 8.517, "c": 21.923}, "sites": [["Ti", "3a", 0, 0, 0], ["Ti", "3a", 0, 0, 0.2187], ["Ti", "3a", 0, 0, 0.5019], ["W", "3a", 0, 0, 0.7184], ["P", "9b", 0.0005, 0.7229, 0.1106], ["P", "9b", 0.0009, 0.2849, 0.6078], ["O", "9b", 0.0159, 0.8235, 0.0522], ["O", "9b", 0.0147, 0.8263, 0.7671], ["O", "9b", 0.0477, 0.2029, 0.5546], ["O", "9b", 0.0569, 0.2095, 0.267], ["O", "9b", 0.1528, 0.4776, 0.6178], ["O", "9b", 0.1607, 0.478, 0.3336], ["O", "9b", 0.1711, 0.7119, 0.1207], ["O", "9b", 0.1809, 0.7215, 0.8319]], "relaxed_in": "r²SCAN", "starting_structure": "a calculated one from the Materials Project"}, "ground_state": {"method": "r²SCAN", "program": "our DFT code", "energy_above_hull_meV_per_atom": 2, "magnetic_order": "none"}, "notes_on_the_results": {"notes": ["Charges from +1 to −1 were calculated, in a supercell of 102 atoms whose images lie 8.8 Å apart. There, at one mean-value k-point, away from Γ, VASP relaxed eleven defect structures with PBEsol, and then, with r²SCAN, the best at each charge that the defect held. A relaxation stops, often at its first step in the second functional, once it is predicted to gain under 4 meV more in the first or 8 meV in the second, and that gain is counted. One that runs out of steps may have up to 50 meV left. The size correction (after Kumagai and Oba) uses a static permittivity of 12.8 to 13.5 by axis. Of three sites it is on the one that is lowest at a charge of −1, by 0.01 and 0.04 eV in PBEsol. Its other charges were started only there, and on another site its levels may differ.", "VASP then ran HSE06 on three of the defect's structures and on the perfect cell, with the atoms held. Those are the states that were stable in r²SCAN or might become so, and the hybrid hasn't tested any other charge. The valence-band top is the perfect cell's highest level, moved by r²SCAN's step from its k-point to the true top, and the gap of 3.9 eV is HSE06's by our DFT code. These values leave out spin–orbit coupling, which narrows the ground state's gap by 0.09 eV.", "As the Fermi level rises through the gap, the defect's charge goes from 0 to −1. (0/−1) lies 0.73 eV above the valence-band top and 3.21 eV below the conduction-band bottom. No positive state was found to be stable in the gap (but no starting structure put a second hole into the first one's distortion).", "Counting from the valence-band top, the study from r²SCAN's energies, in the same gap, has (0/−1) at 1.24 eV. That study's energy at a charge of 0 isn't plain r²SCAN's, whose self-interaction tends to spread a carrier. The trapped hole's energy is taken from its orbital, as calculated in the same structure without that carrier.", "At a charge of −1, it has 6 O at 1.87 to 1.89 Å, where Ti had 6 O at 1.90 to 1.95 Å. At a charge of 0, with one unpaired electron and 57% of the atoms' spin on one O, it has 6 O at 1.83 to 2.00 Å, where Ti had 6 O at 1.90 to 1.95 Å.", "With self-interaction taken out, the study in r²SCAN traps a hole 1.24 eV from the valence-band top, at a charge of 0. Methods can differ by half an eV or more on such a carrier, even on one structure."]}, "run_times": {"this_property": ["Our DFT code, r²SCAN single point (34 atoms, 3×3×3 k-mesh): 19 s on 4 vCPUs (AMD EPYC).", "Our DFT code, HSE06 single point with band energies (34 atoms, 3×3×3 k-mesh, bands at 3 k-points): 3.2 min on 16 vCPUs (AMD EPYC).", "Our DFT code, r²SCAN single point with band energies (34 atoms, 50 k-points, bands at 4 k-points): 11 s on 16 vCPUs (AMD EPYC).", "Our DFT code, r²SCAN DFPT Γ-point phonons, permittivity and Born charges with their ground state (34 atoms, 50 k-points, further k-points of its own for the field's response): 2.6 min on 16 vCPUs (AMD EPYC).", "pydefect, finite-size charge corrections, 20 runs: 2 to 4 s each on 4 vCPUs, summing to 47 s.", "Its runs, timed or not, include those on the perfect crystal, and the semilocal search for the defect's structures."]}}